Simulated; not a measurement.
{"material": "amorphous Al₄₀Y₂₁Si₂₀Hf₁₉ oxynitride with 14% N", "family": "amorphous high-κ oxides", "design": {"base": "Al", "second": "Si", "second_percent": 20, "third": "Y", "third_percent": 21, "fourth": "Hf", "fourth_percent": 19, "nitrogen": 14}, "nominal_atomic_percent": {"Al": 15.48, "Hf": 7.35, "N": 8.58, "O": 52.72, "Si": 7.74, "Y": 8.13}, "method": "One cell of this glass, which learned potentials quenched from the melt and DFT then relaxed. One cell's values scatter about the glass's. Springs kept the hot anions from pairing. So fast a quench leaves more disorder than a real glass has, and the composition may really crystallise or unmix. VASP then calculated the cells in r²SCAN+rVV10 at one k-point, without spin. A cell counts as relaxed if no force is over 0.15 eV/Å. A learned potential proposes how the ions follow a strain or a field, and directions in which it slides are pinned. That can leave one cell's modulus a fifth too high. The moduli are Voigt's averages, an upper bound. Neighbours are counted within 1.32 times the cation's usual distance to its three nearest anions, and their means are over the cations. The mean bond length averages each kind of bond's median. The formation energy is from the elements' crystals and molecules, whose runs had their own cutoff and k-meshes, with no correction. The electrons' responses are plain r²SCAN's. The spectrum is of independent electrons on a finer mesh, with the empty bands raised by HSE06's shift. Tauc's line is fitted where α is 30,000 to 200,000 per cm, and no gap is given where it ends well below the cells' lowest transitions. The index is at 633 nm, from ε∞ in a finite field, with that spectrum's dispersion.", "check_against_measurements": {"summary": "Against measurements on dense films and bulk glasses of oxides and oxynitrides, this method's mean error, and its root-mean-square error in a change, were: density 1% low and 5% (45 cases); Young's modulus 18% low and 21% (29 cases); index 1% high and 3% (34 cases); dielectric constant κ 3% low and 37% (76 cases); Tauc gap 13% low and 23% (31 cases, and 1 with no value). Over amorphous materials of all sorts, they were 1% high and 2% for 50 bond lengths, and 1% high and 13% for 53 coordination numbers. No formation energy or thermal conductivity was compared.", "properties": {"density": {"bar": "met", "least_change_taken_as_resolved": "12%"}, "Young's modulus": {"bar": "missed, with an error in a change of 21% (23% among films), against a bar of 11% and 64% for predicting no change", "least_change_taken_as_resolved": "26%"}, "refractive index": {"bar": "missed, with an error in a change of 4.1% among films, against a bar of 3.5% and 19% for predicting no change", "least_change_taken_as_resolved": "7%"}, "dielectric constant κ": {"bar": "missed, with an error in a change of 37% (45% among films), against a bar of 15% and 90% for predicting no change", "least_change_taken_as_resolved": "57%"}, "Tauc gap": {"bar": "missed, with an error in a change of 23%, against a bar of 9% and 39% for predicting no change", "least_change_taken_as_resolved": "26%"}, "mean bond length": {"bar": "missed, with an error in a change of 2.7% among films, against a bar of 2% and 22% for predicting no change", "least_change_taken_as_resolved": "4%"}, "mean coordination number": {"bar": "missed, with an error in a change of 13% (15% among films), against a bar of 10% and 69% for predicting no change", "least_change_taken_as_resolved": "17%"}}}, "atoms_in_the_cell": {"Al": 16, "Hf": 7, "N": 9, "O": 54, "Si": 8, "Y": 9}, "density_g_per_cm3": 4.679, "youngs_modulus_gpa": 109.221, "mean_coordination": 4.95, "mean_bond_length_angstrom": 1.993, "formation_energy_ev_per_atom": -3.063, "bulk_modulus_gpa": 93.804, "shear_modulus_gpa": 41.817, "failures": [], "structure_from_the_learned_potential": {"cubic_cell_side_angstrom": 10.96, "positions_angstrom": {"Al": [[6.454, 3.993, 3.122], [3.41, 9.014, 3.158], [4.699, 9.809, 6.341], [10.502, 7.752, 9.127], [0.301, 10.396, 3.307], [1.881, 5.159, 9.171], [1.922, 0.71, 1.83], [3.103, 7.91, 5.925], [4.92, 6.568, 7.953], [5.932, 1.257, 1.921], [7.644, 6.349, 9.589], [0.655, 6.666, 6.312], [3.634, 3.008, 3.255], [8.858, 4.369, 0.774], [10.115, 1.538, 5.194], [0.511, 9.81, 7.069]], "Hf": [[7.225, 6.578, 2.056], [3.995, 2.979, 10.847], [9.566, 0.85, 8.157], [1.882, 1.339, 9.267], [1.84, 5.94, 3.63], [5.598, 1.364, 5.053], [2.307, 1.215, 5.439]], "N": [[7.04, 2.91, 4.512], [2.18, 1.831, 0.385], [4.203, 8.283, 7.456], [3.894, 9.143, 4.87], [1.862, 2.959, 6.14], [5.168, 1.251, 0.288], [9.43, 7.028, 2.084], [10.126, 2.402, 6.789], [6.495, 10.768, 6.446]], "O": [[3.456, 5.595, 8.437], [1.505, 0.321, 7.321], [2.575, 1.602, 3.248], [7.788, 1.896, 7.999], [7.697, 5.544, 0.155], [5.847, 5.603, 3.061], [0.395, 9.277, 8.735], [9.795, 10.364, 6.725], [0.033, 7.817, 10.835], [0.036, 4.949, 6.375], [0.122, 0.587, 1.965], [1.032, 6.641, 8.696], [8.231, 5.546, 8.115], [1.933, 10.014, 2.721], [3.03, 4.462, 2.6], [3.521, 2.568, 8.946], [8.598, 0.679, 4.584], [1.217, 6.437, 1.72], [5.585, 5.222, 6.952], [7.72, 1.574, 2.134], [2.342, 4.622, 10.79], [8.342, 5.732, 5.633], [3.232, 7.265, 2.955], [5.779, 7.46, 1.029], [4.149, 2.799, 4.908], [8.081, 4.538, 2.427], [5.67, 2.421, 7.019], [8.839, 9.717, 1.4], [9.626, 2.844, 0.606], [4.348, 9.601, 1.781], [0.487, 0.444, 4.762], [6.132, 7.065, 9.135], [4.016, 0.523, 6.221], [5.702, 0.385, 3.41], [5.221, 2.869, 2.418], [10.362, 5.246, 0.382], [7.647, 8.022, 6.809], [0.589, 4.358, 3.214], [10.861, 1.136, 9.628], [7.625, 8.267, 3.342], [8.704, 7.757, 9.434], [5.518, 9.584, 10.448], [0.214, 6.733, 4.541], [8.439, 10.771, 9.478], [3.229, 10.715, 9.686], [3.529, 7.878, 10.849], [9.67, 2.707, 3.876], [5.631, 0.323, 8.77], [1.423, 8.424, 6.452], [9.984, 9.29, 3.732], [2.496, 6.246, 5.671], [5.051, 4.53, 0.202], [1.054, 3.679, 8.526], [10.081, 7.294, 7.176]], "Si": [[10.754, 6.734, 1.014], [4.79, 0.092, 10.14], [4.777, 8.643, 0.599], [6.426, 1.098, 7.627], [8.213, 1.992, 3.651], [8.585, 6.683, 6.929], [0.476, 3.497, 6.953], [9.05, 8.627, 2.534]], "Y": [[8.124, 9.556, 5.249], [0.815, 3.652, 1.18], [9.377, 0.638, 0.497], [9.777, 5.086, 4.074], [3.776, 5.969, 1.123], [3.827, 3.831, 7.01], [2.472, 8.449, 9.039], [7.368, 3.953, 6.722], [7.109, 9.145, 8.768]]}}, "structure_relaxed_by_dft": {"cubic_cell_side_angstrom": 10.947, "positions_angstrom": {"Al": [[6.441, 3.987, 3.114], [3.403, 9.013, 3.16], [4.691, 9.81, 6.347], [10.48, 7.744, 9.11], [0.296, 10.387, 3.291], [1.874, 5.148, 9.165], [1.929, 0.695, 1.808], [3.112, 7.902, 5.921], [4.909, 6.563, 7.958], [5.925, 1.244, 1.914], [7.633, 6.349, 9.583], [0.663, 6.647, 6.344], [3.634, 2.99, 3.245], [8.853, 4.373, 0.774], [10.103, 1.528, 5.186], [0.502, 9.785, 7.042]], "Hf": [[7.2, 6.567, 2.058], [4.001, 2.989, 10.84], [9.556, 0.824, 8.142], [1.87, 1.386, 9.219], [1.855, 5.928, 3.65], [5.595, 1.371, 5.048], [2.308, 1.195, 5.43]], "N": [[7.04, 2.909, 4.502], [2.179, 1.825, 0.358], [4.211, 8.279, 7.45], [3.861, 9.17, 4.876], [1.855, 2.94, 6.139], [5.143, 1.243, 0.289], [9.431, 7.019, 2.073], [10.094, 2.401, 6.782], [6.496, 10.759, 6.45]], "O": [[3.443, 5.595, 8.435], [1.495, 0.31, 7.304], [2.581, 1.584, 3.231], [7.79, 1.898, 8.011], [7.697, 5.551, 0.161], [5.827, 5.595, 3.071], [0.37, 9.276, 8.714], [9.777, 10.345, 6.688], [0.07, 7.796, 10.808], [0.038, 4.94, 6.398], [0.125, 0.598, 1.955], [1.008, 6.613, 8.656], [8.223, 5.544, 8.111], [1.92, 9.986, 2.698], [3.029, 4.447, 2.6], [3.546, 2.581, 8.938], [8.589, 0.676, 4.568], [1.226, 6.437, 1.748], [5.59, 5.22, 6.965], [7.711, 1.577, 2.118], [2.339, 4.619, 10.786], [8.33, 5.725, 5.621], [3.244, 7.258, 2.973], [5.761, 7.45, 1.032], [4.146, 2.795, 4.898], [8.068, 4.537, 2.421], [5.679, 2.427, 7.009], [8.813, 9.704, 1.388], [9.612, 2.842, 0.601], [4.34, 9.599, 1.779], [0.49, 0.435, 4.753], [6.121, 7.064, 9.134], [4.017, 0.539, 6.236], [5.705, 0.38, 3.412], [5.214, 2.859, 2.402], [10.368, 5.234, 0.388], [7.621, 8.014, 6.796], [0.599, 4.351, 3.229], [10.844, 1.139, 9.606], [7.612, 8.247, 3.331], [8.696, 7.751, 9.423], [5.495, 9.571, 10.42], [0.228, 6.719, 4.562], [8.418, 10.748, 9.454], [3.206, 10.707, 9.642], [3.508, 7.874, 10.834], [9.668, 2.7, 3.866], [5.617, 0.332, 8.762], [1.433, 8.399, 6.46], [9.967, 9.281, 3.715], [2.514, 6.224, 5.689], [5.061, 4.547, 0.205], [1.067, 3.638, 8.533], [10.06, 7.299, 7.158]], "Si": [[10.76, 6.723, 1.014], [4.76, 0.091, 10.118], [4.765, 8.634, 0.594], [6.427, 1.101, 7.629], [8.209, 1.992, 3.635], [8.566, 6.678, 6.92], [0.466, 3.478, 6.951], [9.038, 8.61, 2.518]], "Y": [[8.106, 9.536, 5.229], [0.809, 3.621, 1.192], [9.365, 0.642, 0.485], [9.77, 5.085, 4.074], [3.757, 5.971, 1.13], [3.826, 3.839, 6.992], [2.455, 8.462, 9.027], [7.38, 3.942, 6.733], [7.076, 9.134, 8.744]]}}, "run_times": ["melt and quench on the learned potential PET-MAD-S 1.6 (with VASP's single points, to correct its pressure), 6 runs (98 to 103 atoms): 3,002 to 8,423 s each on 4 vCPUs (AMD EPYC, Intel Xeon).", "r²SCAN+rVV10 relaxation in VASP, 6 runs (98 to 103 atoms): 328 to 904 s each on 16 vCPUs (AMD EPYC).", "r²SCAN response to a field in VASP, 4 runs (98 to 101 atoms): 1,043 to 3,684 s each on 16 vCPUs (AMD EPYC).", "r²SCAN+rVV10 force constants in VASP, 4 runs (98 to 101 atoms): 545 to 845 s each on 16 vCPUs (AMD EPYC, Intel Xeon).", "r²SCAN+rVV10 elastic constants in VASP, 6 runs (98 to 103 atoms): 620 to 1,821 s each on 16 vCPUs (AMD EPYC, Intel Xeon).", "HSE06 levels in VASP, 4 runs (98 to 101 atoms): 128 to 266 s each on 16 vCPUs (AMD EPYC, Intel Xeon).", "r²SCAN optical spectrum in VASP, 4 runs (98 to 101 atoms): 509 to 633 s each on 16 vCPUs (AMD EPYC)."]}